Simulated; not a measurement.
{"material": "amorphous SiO₂/largely crystalline HfO₂ with an oxide layer of 75% P and 25% Po", "family": "dipole layers between amorphous silica and largely crystalline hafnia", "design": {"dopant": "P", "codopant": "Po", "share": 25}, "added_cations_1e14_per_cm2": {"P": 5.44, "Po": 1.81}, "method": "Learned potentials made this structure. NEP89 quenched the two films, and PET-MAD relaxed them, and then, with every mass set to 25 u, melted the middle of the stack at 5000 K, held it at 3200 K for 4.5 ps, cooled it to 1400 K in 9 ps and then to 100 K, and relaxed it. r²SCAN at 500 eV (PAW, Γ point, dipole correction) then relaxed it for up to 12 steps, towards 0.12 eV/Å. Atoms tagged 0 stayed where the potentials put them, and those tagged 2 moved as one body. The undoped stacks' and crystalline oxides' values were calculated beforehand in the DFT code, with the same PAW files. A threshold shift is the vacuum step of a blank, which is the same stack with a layer of HfO₂, less this stack's. In trials with P alone, no chain of bonds joined the silica to the hafnia in 3 of 16 cells. The shift of such a cell is that of two separate faces with the oxide between them, and not of a bonded gate stack.", "check_against_measurements": "This method missed its check: for six elements, differences between mean shifts were 0.32 V off, where 0.25 was allowed and predicting no change gives 0.44. That supports a large change's direction, and not its size. The other quantities are unchecked. No measured shift was compared for P. No measured shift was compared for Po.", "limits": "There is no silicon channel, gate metal or fixed charge, and the layer was put at the interface by hand. The potentials have no explicit long-range electrostatics. PET-MAD's energies favour large dipoles more than r²SCAN's do, so it probably exaggerates differences between layers. The slab's free faces can set its gap. The melt's height is fixed by an assumed volume for each oxide, which the added thickness mostly repeats.", "note": "This is one small glass. Its step scatters from glass to glass by 0.6 to 1.2 V, depending on the layer, so only the mean of many is a prediction. A state's shares are as the DFT code divides it among the atoms, and another division would give other shares.", "zero_of_the_shifts": "The blank only adds HfO₂ to HfO₂, which should shift nothing, yet its vacuum step lies 0.26 ± 0.05 V from that of the stack with no layer, for an unknown cause. So the zero of these shifts is unsure by about that much, and those from the blank were mostly more negative than the measured ones.", "threshold_shift_of_all_cells_V": {"mean": -1.216, "standard_error": 0.086, "cells": 121, "mean_from_the_stack_with_no_layer": -0.967}, "r2SCAN": {"vacuum_step_hafnia_less_silica_eV": -0.166, "slab_gap_eV": 2.035, "highest_filled_state_shares": {"Si": 0.0, "O": 0.95, "Hf": 0.05, "P": 0.0, "Po": 0.0}, "lowest_empty_state_shares": {"Si": 0.0, "O": 0.47, "Hf": 0.04, "P": 0.01, "Po": 0.48}, "threshold_shift_V": -1.075, "largest_force_left_eV_per_angstrom": 0.096, "dopants": {"P": {"effective_coordination_number": 3.92, "oxygen_bond_angstrom": 1.538, "share_of_its_oxygens_on_Si": 0.22, "share_of_its_oxygens_on_Hf": 0.52}, "Po": {"effective_coordination_number": 4.2, "oxygen_bond_angstrom": 2.125, "share_of_its_oxygens_on_Si": 0.12, "share_of_its_oxygens_on_Hf": 0.25}}, "Si_O_Si_bridges": 43, "oxygens_on_one_Si": 10, "O_O_bonds": 0}, "structure_from_the_learned_potentials": {"cell_angstrom": [10.5, 10.5, 30.0], "elements": "Si Si O O O O Si Si O Si Si Si O O Si O O O O O Si Si Si O Si Si O O Si Si O Si O O O O O Si Si O O O O O O O O O O O Si O Si O O O Si O O O Si O O O O O O O O Si Si O O O O O Hf Hf Hf O O O Hf O O O O O Hf O Hf O Hf O O O O Hf O O Hf O Hf Hf Hf O O Hf Hf O Hf O O O O O Hf O O O O O Hf Hf Hf O Hf O Hf O O O O O O Hf O O O O O Hf O Hf O O P O Po P O P O O O O O O O O O O P P Po O O O O O P", "tags": "111011101000100000101010100111110001000011100110010010100101111001100101112111111212122221212121122212221112112222121112212121122211112222221121111111111111111111111111111", "positions_angstrom": [[4.551, 3.146, 15.161], [8.044, 1.158, 9.123], [1.892, 5.63, 9.485], [2.651, 1.291, 7.156], [0.7, 3.5, 15.007], [1.19, 7.598, 12.555], [5.993, 8.283, 11.26], [8.625, 1.405, 6.047], [10.375, 5.74, 14.067], [2.862, 2.906, 7.087], [1.826, 6.92, 8.44], [10.411, 3.842, 5.997], [6.236, 6.969, 12.088], [6.499, 3.457, 7.32], [7.624, 4.631, 7.364], [4.256, 3.054, 6.165], [7.015, 5.874, 6.54], [8.949, 10.359, 5.624], [2.279, 6.75, 14.818], [7.37, 8.236, 5.498], [1.544, 9.203, 12.605], [3.783, 0.12, 7.194], [2.244, 4.057, 9.786], [3.461, 9.398, 6.163], [1.389, 6.345, 13.573], [7.291, 8.768, 8.705], [8.755, 1.414, 7.69], [1.426, 0.68, 16.622], [10.176, 2.479, 10.678], [7.671, 3.901, 10.199], [8.448, 0.8, 12.68], [6.125, 5.445, 12.502], [2.096, 7.242, 5.293], [6.136, 8.044, 7.815], [7.091, 1.838, 5.561], [4.559, 5.207, 12.702], [9.135, 4.276, 6.91], [0.604, 6.722, 5.781], [6.324, 7.329, 6.351], [3.176, 3.6, 8.545], [3.565, 3.165, 13.844], [1.613, 8.643, 16.766], [7.176, 2.422, 9.685], [7.843, 4.937, 8.928], [9.776, 2.42, 5.415], [7.237, 8.218, 10.211], [1.906, 8.233, 9.395], [1.421, 3.504, 6.58], [3.222, 7.095, 7.616], [9.13, 3.698, 10.87], [3.409, 7.758, 6.138], [8.639, 8.682, 7.746], [7.183, 4.247, 15.01], [4.869, 7.239, 5.629], [4.566, 8.384, 10.502], [10.0, 7.893, 5.516], [8.78, 8.806, 6.097], [2.534, 9.672, 11.373], [7.026, 10.352, 8.952], [6.688, 4.486, 11.33], [3.301, 4.218, 12.631], [6.914, 5.402, 13.911], [0.923, 3.095, 9.85], [5.224, 0.85, 6.969], [3.758, 9.966, 8.655], [1.939, 5.058, 12.804], [3.132, 3.696, 11.105], [0.204, 5.249, 5.16], [0.657, 6.54, 7.398], [3.192, 9.102, 9.956], [5.748, 2.313, 6.448], [9.421, 1.187, 10.022], [8.75, 3.825, 14.611], [3.904, 5.358, 19.429], [7.876, 2.454, 24.834], [3.505, 10.199, 20.005], [3.377, 8.062, 15.87], [5.063, 4.223, 20.666], [7.218, 7.488, 20.496], [8.622, 0.824, 19.347], [1.095, 9.368, 21.307], [2.626, 5.959, 24.828], [0.244, 7.908, 20.551], [10.317, 2.457, 24.777], [8.893, 6.439, 20.873], [7.878, 5.953, 24.829], [2.619, 9.458, 24.832], [10.271, 7.71, 22.82], [9.022, 7.706, 24.407], [7.184, 4.813, 16.552], [6.435, 9.454, 23.307], [6.18, 2.425, 21.017], [9.023, 0.703, 24.409], [1.036, 6.066, 21.15], [7.548, 4.201, 23.018], [1.018, 2.28, 21.16], [6.338, 9.335, 21.042], [3.769, 0.705, 24.407], [5.022, 0.704, 22.823], [7.551, 0.702, 23.021], [10.035, 4.778, 20.647], [5.022, 7.703, 22.82], [3.77, 7.707, 24.404], [3.772, 4.206, 24.409], [5.122, 0.429, 20.692], [5.86, 0.158, 14.691], [2.027, 1.812, 18.826], [1.186, 5.959, 23.301], [8.606, 5.717, 17.856], [6.192, 5.895, 21.176], [6.436, 5.953, 23.306], [7.55, 7.705, 23.019], [5.022, 4.204, 22.824], [10.273, 0.705, 22.821], [2.06, 4.325, 17.241], [10.318, 5.958, 24.774], [5.206, 5.508, 17.572], [1.39, 4.062, 19.672], [1.858, 7.876, 19.212], [2.3, 7.709, 23.013], [2.301, 0.708, 23.016], [6.921, 6.618, 18.712], [6.435, 2.451, 23.307], [5.583, 0.588, 16.785], [1.183, 9.458, 23.302], [7.13, 1.904, 17.052], [2.305, 9.817, 18.477], [10.314, 9.458, 24.777], [1.186, 2.457, 23.304], [2.624, 2.458, 24.833], [10.395, 6.043, 18.826], [5.685, 7.167, 16.283], [8.717, 4.004, 19.194], [5.712, 0.933, 18.863], [5.06, 9.454, 24.775], [9.023, 4.202, 24.405], [5.066, 2.454, 24.781], [5.068, 5.958, 24.78], [7.871, 9.454, 24.84], [2.3, 4.207, 23.018], [6.695, 9.309, 16.975], [7.256, 2.352, 18.903], [10.272, 4.203, 22.819], [2.094, 5.89, 18.651], [8.251, 7.342, 16.506], [4.525, 4.498, 16.06], [10.077, 4.534, 14.989], [6.115, 9.453, 12.447], [0.298, 9.775, 15.571], [5.85, 9.341, 13.978], [0.097, 9.969, 12.437], [9.889, 0.82, 12.919], [6.13, 3.082, 14.666], [9.202, 10.005, 17.261], [9.905, 5.038, 16.422], [3.471, 6.674, 17.347], [1.998, 9.516, 14.158], [8.922, 8.785, 19.568], [0.196, 1.951, 12.14], [5.934, 3.967, 18.842], [0.354, 10.178, 19.047], [4.236, 1.897, 16.112], [6.95, 8.056, 16.181], [9.358, 10.111, 18.77], [0.871, 2.733, 17.095], [4.576, 8.55, 14.216], [10.332, 1.032, 14.395], [7.052, 8.465, 14.62], [3.466, 2.802, 20.612], [3.925, 9.71, 17.129], [2.019, 2.692, 20.113]]}, "structure_after_r2SCAN": {"cell_angstrom": [10.5, 10.5, 30.0], "elements": "Si Si O O O O Si Si O Si Si Si O O Si O O O O O Si Si Si O Si Si O O Si Si O Si O O O O O Si Si O O O O O O O O O O O Si O Si O O O Si O O O Si O O O O O O O O Si Si O O O O O Hf Hf Hf O O O Hf O O O O O Hf O Hf O Hf O O O O Hf O O Hf O Hf Hf Hf O O Hf Hf O Hf O O O O O Hf O O O O O Hf Hf Hf O Hf O Hf O O O O O O Hf O O O O O Hf O Hf O O P O Po P O P O O O O O O O O O O P P Po O O O O O P", "tags": "111011101000100000101010100111110001000011100110010010100101111001100101112111111212122221212121122212221112112222121112212121122211112222221121111111111111111111111111111", "positions_angstrom": [[4.519, 3.105, 15.016], [8.045, 1.155, 9.12], [1.906, 5.639, 9.486], [2.651, 1.291, 7.156], [0.635, 3.45, 14.769], [1.115, 7.604, 12.396], [5.945, 8.256, 11.172], [8.625, 1.405, 6.047], [10.3, 5.707, 13.864], [2.862, 2.906, 7.087], [1.826, 6.92, 8.44], [10.411, 3.842, 5.997], [6.135, 6.965, 12.034], [6.499, 3.457, 7.32], [7.624, 4.631, 7.364], [4.256, 3.054, 6.165], [7.015, 5.874, 6.54], [8.949, 10.359, 5.624], [2.171, 6.763, 14.658], [7.37, 8.236, 5.498], [1.488, 9.204, 12.492], [3.783, 0.12, 7.194], [2.228, 4.059, 9.765], [3.461, 9.398, 6.163], [1.307, 6.339, 13.403], [7.291, 8.768, 8.705], [8.755, 1.414, 7.69], [1.392, 0.699, 16.35], [10.164, 2.489, 10.646], [7.654, 3.895, 10.185], [8.388, 0.82, 12.479], [6.06, 5.441, 12.438], [2.096, 7.242, 5.293], [6.136, 8.044, 7.815], [7.091, 1.838, 5.561], [4.506, 5.174, 12.661], [9.135, 4.276, 6.91], [0.604, 6.722, 5.781], [6.324, 7.329, 6.351], [3.176, 3.6, 8.545], [3.482, 3.109, 13.743], [1.559, 8.63, 16.6], [7.172, 2.416, 9.668], [7.843, 4.937, 8.928], [9.776, 2.42, 5.415], [7.232, 8.177, 10.186], [1.863, 8.253, 9.356], [1.421, 3.504, 6.58], [3.222, 7.095, 7.616], [9.105, 3.691, 10.87], [3.409, 7.758, 6.138], [8.639, 8.682, 7.746], [7.139, 4.197, 14.854], [4.869, 7.239, 5.629], [4.513, 8.327, 10.43], [10.0, 7.893, 5.516], [8.78, 8.806, 6.097], [2.503, 9.699, 11.302], [7.026, 10.352, 8.952], [6.637, 4.483, 11.277], [3.251, 4.188, 12.56], [6.87, 5.413, 13.827], [0.891, 3.127, 9.808], [5.224, 0.85, 6.969], [3.758, 9.966, 8.655], [1.9, 5.061, 12.654], [3.121, 3.632, 11.052], [0.204, 5.249, 5.16], [0.657, 6.54, 7.398], [3.163, 9.097, 9.914], [5.748, 2.313, 6.448], [9.444, 1.19, 9.974], [8.693, 3.785, 14.403], [3.848, 5.283, 19.17], [7.792, 2.353, 24.576], [3.488, 10.13, 19.829], [3.322, 8.064, 15.672], [4.985, 4.136, 20.427], [7.161, 7.386, 20.296], [8.557, 0.754, 19.117], [1.006, 9.27, 21.03], [2.542, 5.857, 24.57], [0.177, 7.773, 20.325], [10.233, 2.356, 24.519], [8.839, 6.301, 20.566], [7.794, 5.851, 24.571], [2.535, 9.356, 24.573], [10.187, 7.608, 22.562], [8.938, 7.604, 24.148], [7.171, 4.743, 16.396], [6.351, 9.352, 23.048], [6.115, 2.348, 20.777], [8.939, 0.602, 24.151], [0.974, 5.934, 20.91], [7.464, 4.099, 22.759], [0.897, 2.289, 20.88], [6.306, 9.244, 20.787], [3.685, 0.604, 24.149], [4.938, 0.603, 22.564], [7.467, 0.6, 22.763], [10.018, 4.627, 20.424], [4.938, 7.602, 22.562], [3.686, 7.605, 24.146], [3.688, 4.105, 24.15], [5.125, 0.348, 20.469], [5.83, 0.168, 14.51], [1.974, 1.736, 18.589], [1.102, 5.857, 23.043], [8.584, 5.681, 17.672], [6.122, 5.802, 20.922], [6.352, 5.851, 23.048], [7.466, 7.604, 22.761], [4.938, 4.103, 22.566], [10.189, 0.604, 22.563], [2.079, 4.198, 16.937], [10.234, 5.856, 24.516], [5.19, 5.485, 17.387], [1.332, 3.996, 19.345], [1.827, 7.788, 19.007], [2.216, 7.608, 22.754], [2.217, 0.607, 22.757], [6.876, 6.566, 18.486], [6.351, 2.35, 23.049], [5.537, 0.539, 16.609], [1.099, 9.357, 23.043], [7.103, 1.844, 16.822], [2.267, 9.736, 18.354], [10.23, 9.357, 24.518], [1.102, 2.356, 23.045], [2.54, 2.356, 24.574], [10.393, 6.0, 18.565], [5.666, 7.13, 16.065], [8.725, 3.906, 18.923], [5.673, 0.89, 18.637], [4.976, 9.352, 24.516], [8.939, 4.101, 24.146], [4.982, 2.352, 24.522], [4.984, 5.856, 24.522], [7.787, 9.353, 24.581], [2.216, 4.106, 22.759], [6.669, 9.265, 16.778], [7.219, 2.311, 18.662], [10.188, 4.102, 22.56], [2.06, 5.832, 18.369], [8.226, 7.298, 16.277], [4.526, 4.471, 15.876], [10.022, 4.486, 14.78], [6.079, 9.482, 12.286], [0.252, 9.744, 15.427], [5.814, 9.35, 13.81], [0.032, 9.963, 12.352], [9.809, 0.814, 12.818], [6.083, 3.045, 14.47], [9.183, 9.954, 17.036], [9.871, 4.98, 16.218], [3.436, 6.638, 17.107], [1.962, 9.499, 14.028], [8.909, 8.721, 19.323], [0.182, 1.94, 12.098], [5.902, 3.913, 18.627], [0.321, 10.194, 18.802], [4.201, 1.866, 15.974], [6.925, 8.017, 15.973], [9.328, 10.06, 18.556], [0.824, 2.686, 16.849], [4.536, 8.566, 14.039], [10.146, 0.984, 14.313], [7.021, 8.467, 14.421], [3.371, 2.749, 20.384], [3.877, 9.656, 16.958], [1.946, 2.638, 19.846]]}, "run_times": ["melt and quench of 2 cells with the learned potential PET-MAD, 64 runs (171 atoms): 2,550 to 6,141 s each on 4 vCPUs (AMD EPYC, Intel Xeon).", "r²SCAN relaxation, 126 runs (171 atoms): 370 to 3,231 s each on 16 vCPUs (AMD EPYC, Intel Xeon).", "HSE06 single point, 4 runs (171 atoms): 713 to 1,000 s each on 16 vCPUs (AMD EPYC)."]}